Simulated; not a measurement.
{"formula": "BaSrAsBr", "space_group": "R3m", "property": "Bader charges", "method": {"name": "r²SCAN+rVV10, with Bader's analysis of the density", "program": "our DFT code", "known_error": "In our tests on over 100 crystals, our DFT code's and VASP's mean charges of an element differed by 0.01 e in the median, and by about 0.3 e at most, in perchlorates, where our DFT code's match a calculation with all the electrons."}, "notes": ["A Bader charge is not an oxidation state: in a salt it's usually smaller, and in an alloy it also counts how the atoms share the space.", "Our own script averages the atoms' charges, and gives any maximum of the density on a bond between two like atoms of a non-metal or metalloid to those atoms.", "The remaining notes are on the crystal's structure and ground state.", "The gap in r²SCAN+rVV10 is typically 20 to 30% too narrow, by our tests."], "values": {"mean_charges_e": {"Ba": 1.35, "Sr": 1.46, "As": -1.94, "Br": -0.87}, "mean_basin_volumes_Å3": {"Ba": 29.8, "Sr": 21.3, "As": 46.2, "Br": 43.7}}, "structure": {"cell": {"a": 4.64, "c": 22.678}, "sites": [["Ba", "3a", 0, 0, 0], ["Sr", "3a", 0, 0, 0.4782], ["As", "3a", 0, 0, 0.7435], ["Br", "3a", 0, 0, 0.2346]], "relaxed_in": "r²SCAN+rVV10", "starting_structure": "a calculated one from the Alexandria database"}, "ground_state": {"method": "r²SCAN+rVV10", "program": "our DFT code", "energy_above_hull_meV_per_atom": 7, "magnetic_order": "none"}, "run_times": {"this_property": ["Our DFT code, r²SCAN+rVV10 single point with Bader charges (4 atoms, 256 k-points): 17 s on 4 vCPUs (Intel Xeon)."]}}